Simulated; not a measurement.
{"material": "amorphous SiO₂/largely crystalline HfO₂ with an oxide layer of 75% Li and 25% Dy", "family": "dipole layers between amorphous silica and largely crystalline hafnia", "design": {"dopant": "Li", "codopant": "Dy", "share": 25}, "added_cations_1e14_per_cm2": {"Dy": 1.81, "Li": 5.44}, "method": "Learned potentials made this structure. NEP89 quenched the two films, and PET-MAD relaxed them, and then, with every mass set to 25 u, melted the middle of the stack at 5000 K, held it at 3200 K for 4.5 ps, cooled it to 1400 K in 9 ps and then to 100 K, and relaxed it. r²SCAN in our DFT code at 500 eV (PAW, Γ point, dipole correction) then relaxed it for up to 12 steps, towards 0.12 eV/Å. Atoms tagged 0 stayed where the potentials put them, and those tagged 2 moved as one body. The undoped stacks' and crystalline oxides' values were calculated beforehand in our DFT code, with the same PAW files. A threshold shift is the vacuum step of a blank, which is the same stack with a layer of HfO₂, less this stack's. The learned potential is poor for open 4f shells, so it melted Y in place of Dy, and only the DFT relaxation tells the two apart. There Dy is trivalent, with its 4f electrons held in the core, so their levels are left out of the gap.", "check_against_measurements": "This method missed its check: for six elements, differences between mean shifts were 0.32 V off, where 0.25 was allowed and predicting no change gives 0.44. That supports a large change's direction, and not its size. The other quantities are unchecked. Measured with Dy alone, in other stacks: about −0.25 V from a 1 nm cap, of which an unknown share reached the interface (Van Elshocht et al., Journal of Vacuum Science and Technology B 27, 209, 2009). No measured shift was compared for Li.", "limits": "There is no silicon channel, gate metal or fixed charge, and the layer was put at the interface by hand. The potentials have no explicit long-range electrostatics. PET-MAD's energies favour large dipoles more than r²SCAN's do, so it probably exaggerates differences between layers. The slab's free faces can set its gap. The melt's height is fixed by an assumed volume for each oxide, which the added thickness mostly repeats.", "note": "This is one small glass. Its step scatters from glass to glass by 0.6 to 1.2 V, depending on the layer, so only the mean of many is a prediction. A state's shares are as our DFT code divides it among the atoms, and another division would give other shares.", "caution": "Some of these results are doubtful; see the notes after them.", "zero_of_the_shifts": "The blank only adds HfO₂ to HfO₂, which should shift nothing, yet its vacuum step lies 0.26 ± 0.05 V from that of the stack with no layer, for an unknown cause. So the zero of these shifts is unsure by about that much, and those from the blank were mostly more negative than the measured ones.", "threshold_shift_of_all_cells_V": {"mean": -0.707, "standard_error": 0.075, "cells": 128, "mean_from_the_stack_with_no_layer": -0.443}, "r2SCAN": {"vacuum_step_hafnia_less_silica_eV": -0.303, "slab_gap_eV": 4.194, "highest_filled_state_shares": {"O": 0.94, "Si": 0.0, "Hf": 0.05, "Li": 0.0, "Dy": 0.0}, "lowest_empty_state_shares": {"O": 0.63, "Si": 0.2, "Hf": 0.08, "Li": 0.06, "Dy": 0.03}, "threshold_shift_V": -1.305, "largest_force_left_eV_per_angstrom": 0.071, "dopants": {"Dy": {"effective_coordination_number": 4.32, "oxygen_bond_angstrom": 2.185, "share_of_its_oxygens_on_Si": 0.5, "share_of_its_oxygens_on_Hf": 0.62}, "Li": {"effective_coordination_number": 2.67, "oxygen_bond_angstrom": 1.925, "share_of_its_oxygens_on_Si": 0.56, "share_of_its_oxygens_on_Hf": 0.62}}, "Si_O_Si_bridges": 42, "oxygens_on_one_Si": 12, "O_O_bonds": 0}, "structure_from_the_learned_potentials": {"cell_angstrom": [10.5, 10.5, 28.0], "elements": "O O O Si O Si O Si O O O Si Si O Si O Si O O Si O O O Si Si O O O Si Si O Si O Si O Si O Si O Si O O Si O Si O O O O Si O O O O O O O O O O Si O Si O Si O O O O O Si O Hf Hf O Hf O O O O O O Hf O Hf Hf O Hf O Hf O O O O O Hf Hf Hf O O Hf O Hf O O O O Hf Hf O O O Hf O O O Hf O O Hf O O O Hf O O O O O O Hf O Hf O O O Hf O O Hf O O Hf O Li Li O Li O Dy O Li Li O Dy Li O O", "tags": "11101001101000111110100100000011100101010110010010110101001111001000111022211212212212111122111211121212112121212212112221222121211121221212122111111111111111", "positions_angstrom": [[2.747, 5.374, 9.921], [3.807, 10.056, 14.557], [1.762, 7.544, 10.451], [3.048, 6.274, 8.586], [6.347, 8.377, 10.132], [3.704, 4.766, 6.121], [3.866, 1.414, 7.631], [3.323, 0.953, 13.868], [1.06, 8.94, 12.481], [5.513, 8.206, 5.506], [5.135, 6.388, 13.28], [8.765, 9.824, 6.439], [5.03, 0.634, 8.448], [2.208, 0.648, 5.682], [3.549, 10.363, 11.033], [8.425, 1.984, 13.022], [5.699, 7.28, 9.194], [8.177, 7.892, 14.246], [8.219, 1.552, 10.108], [8.962, 6.721, 6.63], [2.584, 6.793, 13.004], [8.94, 5.704, 7.909], [10.147, 10.12, 5.594], [2.279, 7.964, 11.864], [7.987, 1.631, 8.425], [7.657, 6.452, 5.659], [0.04, 3.918, 9.067], [5.44, 9.821, 7.556], [5.764, 9.775, 5.949], [8.961, 4.293, 8.706], [3.646, 0.906, 12.253], [8.347, 9.517, 13.948], [0.394, 1.356, 9.258], [3.611, 1.467, 6.031], [2.461, 5.691, 5.518], [3.714, 5.607, 13.31], [8.666, 0.412, 7.628], [8.386, 2.465, 11.508], [1.766, 6.825, 7.764], [0.864, 10.287, 9.264], [6.324, 6.992, 7.703], [7.74, 4.482, 9.698], [3.356, 4.059, 10.633], [6.371, 1.542, 8.498], [6.106, 6.777, 6.098], [8.853, 9.486, 12.292], [8.414, 3.063, 7.776], [5.112, 5.533, 5.695], [2.194, 10.353, 10.163], [1.471, 6.856, 6.155], [4.694, 0.242, 9.963], [10.23, 9.41, 10.098], [4.819, 0.511, 5.354], [5.758, 5.92, 10.226], [8.879, 8.308, 7.035], [4.857, 3.576, 10.123], [3.632, 4.993, 7.741], [3.628, 3.132, 5.708], [3.684, 8.858, 11.711], [10.0, 2.899, 11.296], [10.17, 8.729, 11.617], [6.857, 10.185, 14.151], [1.202, 9.896, 6.101], [1.726, 8.403, 5.621], [6.278, 4.377, 10.431], [1.096, 9.805, 7.705], [4.09, 7.516, 8.784], [7.354, 10.024, 5.622], [6.992, 3.47, 11.645], [2.136, 2.964, 10.485], [0.578, 2.741, 10.077], [10.402, 6.494, 5.888], [4.057, 9.404, 22.212], [9.314, 9.399, 22.224], [5.203, 0.651, 22.646], [8.233, 9.742, 18.513], [8.984, 3.712, 18.168], [0.277, 2.399, 20.827], [6.989, 9.629, 16.943], [5.529, 5.903, 20.827], [5.2, 4.154, 22.641], [7.149, 7.737, 18.989], [4.053, 5.9, 22.211], [8.059, 2.399, 20.641], [0.126, 2.518, 18.236], [1.394, 0.651, 21.109], [9.787, 6.21, 17.982], [2.911, 5.625, 18.493], [0.002, 4.383, 13.756], [8.024, 5.724, 18.463], [0.28, 9.401, 20.829], [8.055, 5.903, 20.64], [1.864, 8.973, 16.625], [6.648, 4.174, 18.992], [5.367, 8.097, 15.508], [1.389, 7.65, 21.105], [6.593, 6.506, 14.768], [4.82, 3.429, 15.939], [1.664, 7.7, 18.953], [2.763, 0.656, 22.585], [5.566, 10.456, 15.633], [10.456, 7.645, 22.639], [5.717, 8.003, 17.501], [5.199, 7.651, 22.643], [6.97, 6.4, 16.81], [9.088, 1.139, 18.211], [8.018, 0.651, 22.603], [0.44, 7.545, 17.048], [4.054, 2.4, 22.214], [4.465, 1.854, 14.701], [2.802, 5.898, 20.622], [0.478, 2.754, 16.323], [1.391, 4.149, 21.107], [2.808, 9.412, 20.624], [6.72, 0.648, 19.108], [5.534, 9.404, 20.832], [7.373, 2.38, 18.373], [7.876, 5.456, 13.579], [2.76, 4.152, 22.58], [9.311, 2.397, 22.224], [0.274, 5.898, 20.824], [0.081, 6.663, 15.202], [8.014, 7.652, 22.597], [6.645, 4.152, 21.123], [10.456, 4.148, 22.642], [1.458, 3.975, 18.968], [2.807, 2.399, 20.623], [3.597, 4.444, 12.181], [2.76, 7.653, 22.575], [1.603, 0.795, 18.817], [2.566, 9.514, 18.353], [1.966, 6.094, 16.889], [9.309, 5.897, 22.223], [9.479, 10.341, 14.714], [8.013, 4.15, 22.597], [8.063, 9.409, 20.641], [9.647, 6.171, 13.521], [10.461, 0.648, 22.644], [4.322, 6.969, 18.367], [6.649, 0.652, 21.126], [9.801, 8.966, 17.78], [5.534, 2.401, 20.833], [6.644, 7.652, 21.124], [6.138, 4.518, 15.129], [0.476, 6.39, 10.104], [7.633, 9.613, 10.591], [3.399, 4.792, 14.696], [7.195, 3.697, 13.616], [1.848, 1.517, 14.045], [10.265, 1.794, 14.318], [3.792, 3.984, 17.567], [5.422, 7.779, 11.818], [3.051, 2.578, 18.822], [9.854, 7.116, 11.679], [1.286, 4.659, 15.45], [3.216, 8.529, 15.368], [4.393, 9.732, 17.491], [6.122, 2.011, 16.732]]}, "structure_after_r2SCAN": {"cell_angstrom": [10.5, 10.5, 28.0], "elements": "O O O Si O Si O Si O O O Si Si O Si O Si O O Si O O O Si Si O O O Si Si O Si O Si O Si O Si O Si O O Si O Si O O O O Si O O O O O O O O O O Si O Si O Si O O O O O Si O Hf Hf O Hf O O O O O O Hf O Hf Hf O Hf O Hf O O O O O Hf Hf Hf O O Hf O Hf O O O O Hf Hf O O O Hf O O O Hf O O Hf O O O Hf O O O O O O Hf O Hf O O O Hf O O Hf O O Hf O Li Li O Li O Dy O Li Li O Dy Li O O", "tags": "11101001101000111110100100000011100101010110010010110101001111001000111022211212212212111122111211121212112121212212112221222121211121221212122111111111111111", "positions_angstrom": [[2.756, 5.365, 9.908], [3.79, 10.143, 14.406], [1.742, 7.574, 10.292], [3.048, 6.274, 8.586], [6.298, 8.352, 10.148], [3.704, 4.766, 6.121], [3.866, 1.414, 7.631], [3.213, 0.989, 13.717], [0.917, 8.886, 12.363], [5.513, 8.206, 5.506], [5.056, 6.34, 13.013], [8.765, 9.824, 6.439], [5.03, 0.634, 8.448], [2.208, 0.648, 5.682], [3.507, 10.384, 10.982], [8.388, 1.989, 13.004], [5.687, 7.252, 9.193], [7.934, 7.916, 13.964], [8.203, 1.504, 10.093], [8.962, 6.721, 6.63], [2.482, 6.763, 12.831], [8.94, 5.704, 7.909], [10.147, 10.12, 5.594], [2.174, 7.968, 11.743], [7.987, 1.631, 8.425], [7.657, 6.452, 5.659], [0.04, 3.918, 9.067], [5.44, 9.821, 7.556], [5.764, 9.775, 5.949], [8.961, 4.293, 8.706], [3.639, 0.988, 12.132], [8.142, 9.539, 13.786], [0.363, 1.389, 9.166], [3.611, 1.467, 6.031], [2.461, 5.691, 5.518], [3.624, 5.606, 13.147], [8.666, 0.412, 7.628], [8.361, 2.43, 11.478], [1.766, 6.825, 7.764], [0.836, 10.332, 9.222], [6.324, 6.992, 7.703], [7.783, 4.465, 9.745], [3.336, 4.014, 10.571], [6.371, 1.542, 8.498], [6.106, 6.777, 6.098], [8.73, 9.568, 12.151], [8.414, 3.063, 7.776], [5.112, 5.533, 5.695], [2.158, 10.411, 10.12], [1.471, 6.856, 6.155], [4.696, 0.199, 9.942], [10.174, 9.483, 10.0], [4.819, 0.511, 5.354], [5.759, 5.855, 10.129], [8.879, 8.308, 7.035], [4.837, 3.539, 10.057], [3.632, 4.993, 7.741], [3.628, 3.132, 5.708], [3.57, 8.893, 11.681], [9.976, 2.831, 11.259], [10.027, 8.784, 11.482], [6.697, 10.278, 13.973], [1.202, 9.896, 6.101], [1.726, 8.403, 5.621], [6.262, 4.326, 10.387], [1.096, 9.805, 7.705], [4.09, 7.516, 8.784], [7.354, 10.024, 5.622], [6.928, 3.376, 11.586], [2.128, 2.92, 10.402], [0.564, 2.729, 10.049], [10.402, 6.494, 5.888], [3.889, 9.53, 21.904], [9.146, 9.526, 21.916], [5.035, 0.777, 22.338], [8.065, 9.828, 18.226], [8.886, 3.824, 17.899], [0.109, 2.525, 20.519], [6.829, 9.665, 16.638], [5.361, 6.029, 20.519], [5.032, 4.28, 22.333], [7.012, 7.844, 18.687], [3.885, 6.027, 21.903], [7.891, 2.526, 20.333], [0.021, 2.594, 17.99], [1.226, 0.777, 20.801], [9.711, 6.314, 17.693], [2.741, 5.859, 18.204], [0.056, 4.564, 13.401], [7.953, 5.827, 18.188], [0.112, 9.527, 20.52], [7.887, 6.029, 20.332], [1.748, 9.119, 16.351], [6.526, 4.296, 18.689], [5.096, 7.844, 15.266], [1.221, 7.776, 20.797], [6.487, 6.486, 14.533], [4.647, 3.585, 15.746], [1.482, 7.82, 18.652], [2.595, 0.782, 22.276], [5.45, 10.734, 15.517], [10.288, 7.772, 22.331], [5.585, 8.052, 17.17], [5.031, 7.778, 22.334], [6.9, 6.459, 16.557], [8.956, 1.239, 17.923], [7.85, 0.778, 22.294], [0.29, 7.702, 16.737], [3.886, 2.527, 21.906], [4.204, 2.006, 14.574], [2.634, 6.024, 20.314], [0.371, 2.833, 16.072], [1.223, 4.275, 20.798], [2.64, 9.538, 20.316], [6.574, 0.766, 18.795], [5.366, 9.53, 20.524], [7.277, 2.503, 18.12], [7.83, 5.398, 13.389], [2.592, 4.279, 22.272], [9.143, 2.523, 21.915], [0.106, 6.024, 20.515], [-0.14, 6.739, 14.96], [7.846, 7.778, 22.289], [6.477, 4.278, 20.815], [10.288, 4.274, 22.333], [1.313, 4.113, 18.648], [2.639, 2.525, 20.315], [3.527, 4.349, 12.128], [2.592, 7.779, 22.266], [1.463, 0.892, 18.516], [2.484, 9.603, 18.064], [1.875, 6.304, 16.545], [9.141, 6.024, 21.914], [9.32, 10.216, 14.627], [7.845, 4.277, 22.289], [7.895, 9.535, 20.333], [9.539, 6.217, 13.241], [10.293, 0.774, 22.336], [4.079, 7.302, 18.166], [6.481, 0.779, 20.818], [9.652, 9.095, 17.514], [5.366, 2.528, 20.525], [6.476, 7.778, 20.816], [6.054, 4.518, 14.928], [0.351, 6.56, 9.86], [7.443, 9.713, 10.594], [3.3, 4.866, 14.572], [7.141, 3.661, 13.533], [1.683, 1.369, 13.808], [10.169, 1.63, 14.291], [3.706, 4.216, 17.384], [5.313, 7.885, 11.812], [2.924, 2.832, 18.547], [9.689, 7.19, 11.401], [1.116, 4.785, 15.224], [3.209, 8.583, 15.188], [4.3, 9.882, 17.144], [5.997, 2.102, 16.467]]}, "notes_on_the_results": {"known_limit": "Where our DFT code holds a lanthanide's 4f shell in the core, it uses pslibrary's PAW files with an added f projector. That projector was set by agreement with VASP, so a repeat in VASP isn't wholly independent. "}, "run_times": ["melt and quench of 2 cells with the learned potential PET-MAD, 64 runs (158 atoms): 2,567 to 4,824 s each on 4 vCPUs (AMD EPYC, Intel Xeon).", "r²SCAN relaxation in our DFT code, 128 runs (158 atoms): 110 to 700 s each on 16 vCPUs (AMD EPYC, Intel Xeon).", "HSE06 single point in our DFT code, 4 runs (158 atoms): 462 to 659 s each on 16 vCPUs (AMD EPYC)."]}